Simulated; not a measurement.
{"formula": "Sr2GdCu2GaO7", "space_group": "Ima2", "property": "electronic permittivity and Born charges", "method": {"name": "HSE06 perturbation theory, with the ions held, on the structure from r²SCAN, in its magnetic order and averaged over that order's domains", "program": "dft", "known_error": "In our tests of HSE06 on 15 magnetic insulators, beside four in which it gave no value or didn't finish, the electronic permittivity was typically 6% from the measured one, and no crystal's mean error was much over 10%, except in two compounds of Eu, whose values were 20 and 51% too high."}, "notes": ["The indices and the reflectance, at normal incidence, hold well below the gap and above the vibrations, and the polarisability is by Clausius and Mossotti's relation. A single permittivity is a mean over directions, and the single index and the reflectance follow from the mean electronic permittivity. The principal indices are listed lowest first, and the birefringence is their spread.", "Tensors have x along a and y in the plane of a and b, and a Born tensor is that of the atom at its site's listed position, with a row for each direction of the field. An element's sites are numbered in the structure's order.", "The structure's stability wasn't tested in HSE06.", "The remaining notes are on the crystal's structure and ground state.", "r²SCAN can choose the wrong magnetic order, or give one to a crystal that really has none."], "caution": "Some of these results are doubtful; see the notes after them.", "structure": {"cell": {"a": 22.939, "b": 5.489, "c": 5.39}, "sites": [["Sr", "8c", 0.1514, 0.0159, 0], ["Gd", "4a", 0, 0, -0.0029], ["Cu", "8c", 0.0727, 0.5008, -0.0031], ["Ga", "4b", 0.25, 0.57, 0.0386], ["O", "4b", 0.25, 0.6194, 0.3872], ["O", "8c", 0.0635, 0.2477, 0.7489], ["O", "8c", 0.066, 0.7511, 0.2455], ["O", "8c", 0.1764, 0.0432, 0.4747]], "relaxed_in": "r²SCAN", "starting_structure": "a calculated one from the Open Quantum Materials Database"}, "values": {"electronic_permittivity": 4.18, "refractive_index": 2.04, "principal_refractive_indices": [1.949, 2.086, 2.096], "birefringence": 0.146, "reflectance_below_the_gap": 0.118, "electronic_polarisability_Å3_per_formula_unit": 20.8, "electronic_permittivity_tensor": [[3.8, 0, 0], [0, 4.39, 0], [0, 0, 4.35]], "born_charges_e": [{"site": "Sr", "mean": 2.54, "tensor": [[2.68, -0.04, -0.06], [-0.1, 2.5, 0.02], [-0.09, 0.04, 2.43]]}, {"site": "Gd", "mean": 3.83, "tensor": [[3.7, 0.06, 0], [0.04, 3.92, 0], [0, 0, 3.85]]}, {"site": "Cu", "mean": 1.99, "tensor": [[1.2, -0.04, -0.02], [0.04, 2.45, -0.01], [-0.01, 0, 2.32]]}, {"site": "Ga", "mean": 2.68, "tensor": [[3.1, 0, 0], [0, 2.3, 0.04], [0, -0.23, 2.64]]}, {"site": "O1", "mean": -2.16, "tensor": [[-2.19, 0, 0], [0, -1.93, -0.4], [0, -0.43, -2.35]]}, {"site": "O2", "mean": -2.29, "tensor": [[-1.8, -0.02, 0.01], [-0.02, -2.58, -0.31], [0.01, -0.31, -2.48]]}, {"site": "O3", "mean": -2.23, "tensor": [[-1.71, 0, -0.01], [0, -2.52, -0.31], [-0.01, -0.34, -2.45]]}, {"site": "O4", "mean": -2.18, "tensor": [[-2.67, 0.33, -0.14], [0.4, -1.99, 0.06], [-0.15, 0, -1.89]]}]}, "ground_state": {"method": "r²SCAN", "program": "dft", "energy_above_hull_meV_per_atom": 0, "magnetic_order": "antiferromagnetic", "kind_of_order_is_decided_in_this_method": false}, "notes_on_the_results": {"notes": ["Where the gap without exact exchange is narrow or closed, as it is here, HSE06's electronic permittivity can be far off.", "The remaining notes are on the crystal's structure and ground state.", "The magnetic order is undecided, since the lowest states are too close to rank with confidence.", "Without a U, the gap in r²SCAN of a compound with moments on an open d shell can be several times too narrow."]}, "run_times": {"this_property": ["HSE06 single point (26 atoms, 25 k-points, spin-polarised): 2.2 min on 16 vCPUs (Intel Xeon).", "HSE06 DFPT permittivity and Born charges with their ground state (26 atoms, 25 k-points, further k-points of its own for the field's response, spin-polarised): 27 min on 32 vCPUs (Intel Xeon).", "Together these used 15 vCPU-hours."]}}